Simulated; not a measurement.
{"formula": "NaCuNpTe3", "space_group": "Cmcm", "property": "effective masses", "method": {"name": "r²SCAN+rVV10 without spin–orbit coupling or phonons, as the bare bands' conductivity masses, averaged over each edge's carriers at 300 K", "program": "The DFT code and BoltzTraP2 26.3.1", "known_error": "We have no test on magnets or on bands as narrow as its electrons', whose masses depend strongly on the functional, and whose real carriers often hop as small polarons."}, "notes": ["A carrier's mass is the harmonic mean over directions.", "The distance to the next band is the least at one k-point, among the states within 0.1 eV of the edge.", "The moments are held in their order, which a real crystal may have lost at 300 K. Another order, even of nearly the same energy, can halve or double a heavy mass.", "In reality an actinide's 5f bands are much changed by spin–orbit coupling and by correlation, which are left out, so the figures for any edge that is made of them are only a rough guide.", "The remaining notes are on the crystal's structure and ground state.", "A partly filled 5f shell has several states in r²SCAN, and a calculation can end in one that is up to 0.1 eV per atom above the lowest, with another gap and another ranking of the magnetic orders.", "The ground state's moments on neptunium are the spins alone, without the orbital moments that spin–orbit coupling brings. The real moments on neptunium, and their order, may be quite different, or they may vanish.", "With moments on an open 5f shell, the gap in r²SCAN+rVV10 was typically one to two thirds of HSE06's in our tests, both without spin–orbit coupling, which may narrow them.", "r²SCAN+rVV10 can choose the wrong magnetic order, or give one to a crystal that really has none."], "caution": "Some of these results are doubtful; see the notes after them.", "structure": {"cell": {"a": 4.266, "b": 14.368, "c": 11.312}, "sites": [["Na", "4c", 0, 0.2418, 0.25], ["Cu", "4c", 0, 0.527, 0.25], ["Np", "4a", 0, 0, 0], ["Te", "4c", 0, 0.9186, 0.25], ["Te", "8f", 0, 0.3597, 0.5709]], "relaxed_in": "r²SCAN+rVV10", "starting_structure": "a calculated one from the Alexandria database"}, "values": {"electron_mass_mₑ": 3.6, "electron_masses_by_direction_mₑ": {"along a": 2.1, "along b": 5.6, "along c": 5.7}, "electron_density_of_states_mass_mₑ": 3.9, "effective_density_of_conduction_states_at_300_K_per_cm3": 1.9e+20, "distance_to_the_next_conduction_band_of_its_spin_eV": 0.01, "hole_mass_mₑ": 1.6, "hole_masses_by_direction_mₑ": {"along a": 0.71, "along c": 2.9, "along b": 8.9}, "hole_density_of_states_mass_mₑ": 2.1, "effective_density_of_valence_states_at_300_K_per_cm3": 7.6e+19, "distance_to_the_next_valence_band_of_its_spin_eV": 0.09}, "ground_state": {"method": "r²SCAN+rVV10", "program": "dft", "energy_above_hull_meV_per_atom": 26, "magnetic_order": "antiferromagnetic"}, "notes_on_the_results": {"notes": ["The gap of these bands, 0.53 eV, is well under HSE06's, 1.13, so their edges may be other states than the real ones, or have other shapes.", "The magnetic cell is twice as large as the crystal's primitive cell. That folds the bands, so the next band can be the same one, brought from another wavevector.", "The remaining notes are on the crystal's structure and ground state.", "The ground state's band edges weren't searched for again with spin–orbit coupling, so its gap with that may be too wide."]}, "run_times": {"this_property": ["r²SCAN+rVV10 single point with band energies, 7 runs (24 atoms, 96 k-points, spin-polarised): from 8.2 min (bands at 31 k-points) to 34 min (bands at 160 k-points) on 16 vCPUs, summing to 2.7 h.", "BoltzTraP2, band interpolation and Boltzmann transport (24 atoms, 24 bands, 465 irreducible k-points): 7 s on 4 vCPUs (Intel Xeon).", "Together these used 43 vCPU-hours."]}}